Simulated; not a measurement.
{"formula": "Sc3Ni2Ag3", "space_group": "P-62m", "property": "plasma frequency and Fermi velocity", "method": {"name": "r²SCAN", "program": "The DFT code and BoltzTraP2 26.3.1", "known_error": "In our tests on 28 metals, its plasma frequencies missed the measured ones by 13% in the median and were mostly too high, most of all in the magnets Fe and FeSn, at 1.7 and 2.6 times the measured."}, "notes": ["BoltzTraP2 interpolated the bands from 154 irreducible k-points. The sums over the Fermi surface are at 300 K, without spin–orbit coupling. The plasma frequency is Drude's, unscreened. All electrons are taken to have one mean free path λ, which isn't calculated. Correlations that make electrons heavier are left out."], "structure": {"cell": {"a": 7.045, "c": 3.223}, "sites": [["Sc", "3f", 0.4212, 0, 0], ["Ni", "2d", "1/3", "2/3", 0.5], ["Ag", "3g", 0.7683, 0, 0.5]], "relaxed_in": "r²SCAN", "starting_structure": "a calculated one from the Alexandria database"}, "values": {"plasma_frequency_eV": 3.84, "rms_fermi_velocity_1e5_m_per_s": 3.4, "resistivity_times_mean_free_path_1e-16_ohm_m2": 12.9, "lowest_plasma_frequency_eV": 3.68, "highest_plasma_frequency_eV": 4.13, "resistivity_times_mean_free_path_along_best_axis_1e-16_ohm_m2": 12.2, "resistivity_times_mean_free_path_along_worst_axis_1e-16_ohm_m2": 13.3}, "ground_state": {"method": "r²SCAN", "program": "dft", "energy_above_hull_meV_per_atom": 36, "magnetic_order": "none"}, "notes_on_the_results": {"notes": ["The plasma frequency is 3.68 eV in the ab plane and 4.13 along c, with a root mean square of 3.84. On their own k-mesh, these sums have 0.84 states per eV and atom at the Fermi level.", "The resistivity times λ is 13.3 × 10⁻¹⁶ Ω m² in the ab plane and 12.2 along c, with a harmonic mean of 12.9."]}, "run_times": {"this_property": ["r²SCAN single point with band energies, 2 runs (8 atoms, 432 k-points): 15 s (bands at 64 k-points) and 24 s (bands at 154 k-points) on 4 vCPUs (AMD EPYC).", "r²SCAN single point with band energies (8 atoms, 432 k-points, bands at 320 k-points): 14 s on 16 vCPUs (AMD EPYC).", "BoltzTraP2, band interpolation and Boltzmann transport, 2 runs (8 atoms, 5 bands): 4 s (64 irreducible k-points) and 5 s (154 irreducible k-points) on 4 vCPUs (AMD EPYC).", "Together these used 6.9 vCPU-minutes."]}}